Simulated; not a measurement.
{"formula": "ZnNiAlO4", "space_group": "C2/c", "property": "band gap", "method": {"name": "HSE06, without phonons or spin–orbit coupling", "program": "dft", "known_error": "In our tests on 44 magnetic insulators of 3d metals, HSE06 missed the measured gap, mostly an edge of absorption, by 0.7 eV on average, and was usually too wide."}, "notes": ["HSE06's band edges were sought on its k-mesh, at points where the ground state's bands lie at or near their edges, and where its own levels pointed to a narrower gap. So a place that symmetry doesn't fix is usually taken from those bands, and is only rough.", "HSE06 can hold up moments and open a false gap in a compound that is really a metal, as many with one d electron or a mixed valence are.", "Coordinates of k are in the reciprocal axes of the conventional cell.", "The remaining notes are on the crystal's structure and ground state.", "r²SCAN+U can choose the wrong magnetic order, or give one to a crystal that really has none.", "With a U, an order of the d orbitals can distort a crystal far more than it really does."], "caution": "The crystal's structure or ground state is in some doubt; see the notes after the results.", "values": {"band_gap_eV": 1.91, "gap_type": "indirect", "valence_top_at": "Γ", "conduction_bottom_at": "zone-boundary point k = (1, 0, −0.5)", "least_direct_gap_eV": 2.18, "least_direct_gap_at": "near k = (0.98, 0, −0.28)", "sizes_of_the_largest_moments_within_atomic_spheres_μB": {"Ni": 0.89, "O": 0.1}}, "structure": {"cell": {"a": 8.001, "b": 8.002, "c": 5.756, "beta": 133.04}, "sites": [["Zn", "4e", 0, 0.3816, 0.25], ["Ni", "4c", 0.25, 0.25, 0], ["Al", "4a", 0, 0, 0], ["O", "8f", 0.0113, 0.2339, 0.9935], ["O", "8f", 0.2181, 0.0119, 0.9595]], "relaxed_in": "r²SCAN+U (U = 2.4 eV on Ni)", "starting_structure": "a guess, made by putting other elements into a structure that a learned potential had relaxed, and scaling its cell"}, "ground_state": {"method": "r²SCAN+U", "program": "dft", "energy_above_hull_meV_per_atom": 0, "band_gap_eV": 0.4, "magnetic_order": "antiferromagnetic", "kind_of_order_is_decided_in_this_method": false}, "notes_on_the_results": {"notes": ["The remaining notes are on the crystal's structure and ground state.", "The crystal's relaxation began in space group Imma with 14 atoms in the primitive cell, and didn't keep that symmetry.", "Against the structure on which the magnetic orders were first compared, the lowest one's relaxation strains the crystal by up to 3.0% and shifts atoms by up to 0.07 Å."]}, "run_times": {"this_property": ["HSE06 single point with band energies (14 atoms, 60 k-points, bands at 6 k-points, spin-polarised): 77 s on 16 vCPUs (AMD EPYC)."]}}